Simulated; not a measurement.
{"formula": "TiV2PtN", "space_group": "P4/mmm", "property": "plasma frequency and Fermi velocity", "method": {"name": "r²SCAN", "program": "The DFT code and BoltzTraP2 26.3.1", "known_error": "In our tests on 28 metals, its plasma frequencies missed the measured ones by 13% in the median and were mostly too high, most of all in the magnets Fe and FeSn, at 1.7 and 2.6 times the measured."}, "notes": ["BoltzTraP2 interpolated the bands from 539 irreducible k-points. The sums over the Fermi surface are at 300 K, without spin–orbit coupling. The plasma frequency is Drude's, unscreened. All electrons are taken to have one mean free path λ, which isn't calculated. Correlations that make electrons heavier are left out.", "These are the figures of the magnetic order that is given, and can change much with that order.", "The remaining notes are on the crystal's structure and ground state.", "r²SCAN can give a metal moments that are too large, or that the real one lacks, and can choose the wrong order."], "caution": "The crystal's structure or ground state is in some doubt; see the notes after the results.", "values": {"plasma_frequency_eV": 2.38, "rms_fermi_velocity_1e5_m_per_s": 2.66, "resistivity_times_mean_free_path_1e-16_ohm_m2": 26.7, "lowest_plasma_frequency_eV": 1.91, "highest_plasma_frequency_eV": 3.12, "resistivity_times_mean_free_path_along_best_axis_1e-16_ohm_m2": 18.2, "resistivity_times_mean_free_path_along_worst_axis_1e-16_ohm_m2": 34.9}, "structure": {"cell": {"a": 3.931, "c": 4.123}, "sites": [["Ti", "1a", 0, 0, 0], ["V", "2e", 0, 0.5, 0.5], ["Pt", "1c", 0.5, 0.5, 0], ["N", "1b", 0, 0, 0.5]], "relaxed_in": "r²SCAN", "starting_structure": "a calculated one from the Alexandria database"}, "ground_state": {"method": "r²SCAN", "program": "dft", "energy_above_hull_meV_per_atom": 0, "magnetic_order": "antiferromagnetic"}, "notes_on_the_results": {"notes": ["The plasma frequency is 1.91 eV in the ab plane and 3.12 along c, with a root mean square of 2.38. On their own k-mesh, these sums have 0.39 states per eV and atom at the Fermi level.", "The resistivity times λ is 34.9 × 10⁻¹⁶ Ω m² in the ab plane and 18.2 along c, with a harmonic mean of 26.7.", "The remaining notes are on the crystal's structure and ground state.", "In its magnetic order, a distortion shifts atoms by up to 0.02 Å, which is averaged out in the structure that is given."]}, "run_times": {"this_property": ["r²SCAN single point with band energies, 8 runs (20 atoms, 350 k-points, spin-polarised): from 25 s (bands at 42 k-points) to 1.8 min (bands at 320 k-points) on 16 vCPUs (AMD EPYC), summing to 8.5 min.", "BoltzTraP2, band interpolation and Boltzmann transport, 4 runs (20 atoms, 22 bands): from 5 s (42 irreducible k-points) to 8 s (539 irreducible k-points) on 4 vCPUs (AMD EPYC), summing to 26 s.", "Together these used 2.3 vCPU-hours."]}}